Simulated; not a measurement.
{"series": "recombinative desorption, as the cover of the other sites changes (reaction: Cl* + H* → HCl(g); crystal: Si; face: (001)-2×1; strain: strained by +1.5% in its plane; at neighbouring atoms of two dimers in one row (Si–Cl and Si–H))", "what_changes": "the cover of the other sites", "about": "These values are gathered from the members' own records, and the series may have further members that aren't given here. A pair of members is compared in the methods that have both. The methods disagree on it if two put it in opposite orders, each by more than any stated margin, and it's otherwise too close to tell if one is within that margin. Signs are counted likewise. A percentage is null where the mean size is within the margin. Agreement between methods doesn't show that they're right.", "quantities": [{"quantity": "the largest rise on the whole way from the reactants to the products, any desorption included, in eV", "methods_and_checks": ["Plane-wave PAW DFT on slabs in the DFT code, with no zero-point terms. A learned potential proposed the structures, r²SCAN+rVV10 converged them, and any other method is a single point on those. This sort of step missed our check against measurements. Against 6 measured barriers to the desorption of H₂ from Si, Ge and diamond, and of HCl and HBr from Ge, with zero-point terms added and the lowest of our mechanisms for each, r²SCAN+rVV10 was off by 0.33 eV on average (15% of their mean size), and too high in 4. On the same structures the error was 0.34 eV (15%) in HSE06-D3(BJ), 0.43 eV (19%) in rev-vdW-DF2, 0.49 eV (21%) in RPBE. Of 8 differences over 0.3 eV between those cases, r²SCAN+rVV10 had the right sign in 8, and was off by 0.63 eV (39%) on average. Most of the references rest on desorption peaks with an assumed prefactor, and are uncertain by about 15%. The largest misses, on diamond, are each for one mechanism. RPBE has no dispersion term, so can put a state that dispersion binds, as it does a large adsorbed molecule, far too high. The methods' agreement is therefore also counted without it."], "members": [{"member": "H", "note": "Its own record lists a doubt.", "r²SCAN+rVV10": 3.13, "HSE06-D3(BJ)": 3.12, "rev-vdW-DF2": 3.08, "RPBE": 2.83}, {"member": "none", "note": "No saddle was found.", "r²SCAN+rVV10": 2.87, "HSE06-D3(BJ)": 2.73, "rev-vdW-DF2": 2.42, "RPBE": 2.12}], "agreement": {"margin": 0.03, "all methods but RPBE": {"on_each_member's_sign": {"agree": 2, "disagree": 0}, "on_each_pair's_order": {"agree": 1, "disagree": 0}}, "all methods": {"on_each_member's_sign": {"agree": 2, "disagree": 0}, "on_each_pair's_order": {"agree": 1, "disagree": 0}}, "HSE06-D3(BJ) against r²SCAN+rVV10": {"on_each_member's_sign": {"agree": 2, "disagree": 0}, "on_each_pair's_order": {"agree": 1, "disagree": 0}, "mean_difference": -0.075, "mean_absolute_difference_as_percent_of_the_mean_size": 2.5, "mean_absolute_difference_in_changes_between_members_as_percent_of_their_mean_size": 50.0}, "rev-vdW-DF2 against r²SCAN+rVV10": {"on_each_member's_sign": {"agree": 2, "disagree": 0}, "on_each_pair's_order": {"agree": 1, "disagree": 0}, "mean_difference": -0.25, "mean_absolute_difference_as_percent_of_the_mean_size": 8.3, "mean_absolute_difference_in_changes_between_members_as_percent_of_their_mean_size": 153.8}, "RPBE against r²SCAN+rVV10": {"on_each_member's_sign": {"agree": 2, "disagree": 0}, "on_each_pair's_order": {"agree": 1, "disagree": 0}, "mean_difference": -0.525, "mean_absolute_difference_as_percent_of_the_mean_size": 17.5, "mean_absolute_difference_in_changes_between_members_as_percent_of_their_mean_size": 173.1}}}, {"quantity": "the reaction energy, in eV", "methods_and_checks": ["Plane-wave PAW DFT on slabs in the DFT code, with no zero-point terms. A learned potential proposed the structures, r²SCAN+rVV10 converged them, and any other method is a single point on those. This sort of step missed our check against measurements. Against 6 measured barriers to the desorption of H₂ from Si, Ge and diamond, and of HCl and HBr from Ge, with zero-point terms added and the lowest of our mechanisms for each, r²SCAN+rVV10 was off by 0.33 eV on average (15% of their mean size), and too high in 4. On the same structures the error was 0.34 eV (15%) in HSE06-D3(BJ), 0.43 eV (19%) in rev-vdW-DF2, 0.49 eV (21%) in RPBE. Of 8 differences over 0.3 eV between those cases, r²SCAN+rVV10 had the right sign in 8, and was off by 0.63 eV (39%) on average. Most of the references rest on desorption peaks with an assumed prefactor, and are uncertain by about 15%. The largest misses, on diamond, are each for one mechanism. RPBE has no dispersion term, so can put a state that dispersion binds, as it does a large adsorbed molecule, far too high. The methods' agreement is therefore also counted without it."], "members": [{"member": "H", "note": "Its own record lists a doubt.", "r²SCAN+rVV10": 3.13, "HSE06-D3(BJ)": 3.12, "rev-vdW-DF2": 3.08, "RPBE": 2.73}, {"member": "none", "r²SCAN+rVV10": 2.87, "HSE06-D3(BJ)": 2.73, "rev-vdW-DF2": 2.42, "RPBE": 2.12}], "agreement": {"margin": 0.03, "all methods but RPBE": {"on_each_member's_sign": {"agree": 2, "disagree": 0}, "on_each_pair's_order": {"agree": 1, "disagree": 0}}, "all methods": {"on_each_member's_sign": {"agree": 2, "disagree": 0}, "on_each_pair's_order": {"agree": 1, "disagree": 0}}, "HSE06-D3(BJ) against r²SCAN+rVV10": {"on_each_member's_sign": {"agree": 2, "disagree": 0}, "on_each_pair's_order": {"agree": 1, "disagree": 0}, "mean_difference": -0.075, "mean_absolute_difference_as_percent_of_the_mean_size": 2.5, "mean_absolute_difference_in_changes_between_members_as_percent_of_their_mean_size": 50.0}, "rev-vdW-DF2 against r²SCAN+rVV10": {"on_each_member's_sign": {"agree": 2, "disagree": 0}, "on_each_pair's_order": {"agree": 1, "disagree": 0}, "mean_difference": -0.25, "mean_absolute_difference_as_percent_of_the_mean_size": 8.3, "mean_absolute_difference_in_changes_between_members_as_percent_of_their_mean_size": 153.8}, "RPBE against r²SCAN+rVV10": {"on_each_member's_sign": {"agree": 2, "disagree": 0}, "on_each_pair's_order": {"agree": 1, "disagree": 0}, "mean_difference": -0.575, "mean_absolute_difference_as_percent_of_the_mean_size": 19.2, "mean_absolute_difference_in_changes_between_members_as_percent_of_their_mean_size": 134.6}}}]}